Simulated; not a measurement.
{"formula": "PbCu2O2", "space_group": "C2/c", "property": "relaxed structure and ground state", "method": {"name": "BLYP", "program": "dft", "in_general": "The crystal is relaxed with density functional theory in a plane-wave PAW code, using BLYP, a GGA functional, with spin. DFT starts from a learned potential's guess (PET-MAD or PET-OMat) where that lies near the starting structure, and from the starting structure too where the guess goes far. A few collinear magnetic orders are tried wherever a moment survives, and the relaxation keeps the starting symmetry unless such an order lowers it. All this is at 0 K, for perfectly ordered crystals, without zero-point energy, spin–orbit coupling, a Hubbard U or long-range dispersion forces.", "caveats": ["Spin–orbit coupling, which is left out, may narrow or close this gap. In our tests on 186 insulators with lead, pooled over methods from PBE and r²SCAN to hybrids and G₀W₀, it took 0.3 eV off the gap in the median, and up to 1.4."]}, "structure": {"cell": {"a": 8.476, "b": 8.819, "c": 6.105, "beta": 131.18}, "sites": [["Pb", "4e", 0, 0.3597, 0.25], ["Cu", "4a", 0, 0, 0], ["Cu", "4c", 0.25, 0.25, 0], ["O", "8f", 0.1687, 0.1727, 0.1983]], "relaxed_in": "BLYP", "starting_structure": "a measured one from the Crystallography Open Database", "before_relaxation": {"space_group": "C2/c", "cell": {"a": 8.222, "b": 8.289, "c": 6.015, "beta": 132.62}, "sites": [["Pb", "4e", 0, 0.3725, 0.25], ["Cu", "4a", 0, 0, 0], ["Cu", "4c", 0.25, 0.25, 0], ["O", "8f", 0.1708, 0.1833, 0.2101]]}}, "values": {"volume_Å3_per_atom": 17.17, "density_g_per_cm3": 7.08, "formation_energy_eV_per_atom": -0.825, "band_gap_eV": 0.97, "least_direct_gap_eV": 1.04, "magnetic_order": "none"}, "measured": ["Measured at an unlisted temperature: a = 8.222 Å, b = 8.289 Å, c = 6.015 Å and β = 132.62° (Szillat and Teske, Zeitschrift für anorganische und allgemeine Chemie 620, 1307, 1994; COD 1535315). The relaxed volume is 13.9% larger. In the measured cell, the relaxed fractional coordinates put every atom within 0.11 Å of its measured place."], "notes_on_the_results": {"notes": ["Relaxed PbCu₂O₂: space group C2/c, 10 atoms in the primitive cell, 17.17 Å³ per atom, 7.08 g/cm³", "Neighbours: Pb has 4 O (2 at 2.34 and 2 at 2.62 Å, the nearest two 90° apart) [PbO₄, all to one side, with angles of 82, 89, 90 and 167°]. Cu1 has 2 O at 1.88 Å (180° apart). Cu2 has 2 O at 1.87 Å (180° apart). O has 2 Cu at 1.87 and 1.88 Å (109° apart) and 2 Pb at 2.34 and 2.62 Å. The shortest Cu–Cu distance is 3.05 Å, Pb–Cu 3.47 Å and Pb–Pb 3.74 Å.", "Formation energy: −0.825 eV per atom, from fcc Pb (space group Fm-3m), fcc Cu (space group Fm-3m) and O₂ molecules.", "Magnetism: no moments survive from a start with parallel spins.", "Band gap (BLYP): 0.97 eV, indirect, from a point near k = (0.3, 0.07, −0.44) to the zone-boundary point k = (0, 1, 0). The least direct gap is 1.04 eV, at the zone-boundary point k = (0, 1, 0). Spin–orbit coupling, which is left out, may narrow or close this gap. In our tests on 186 insulators with lead, pooled over methods from PBE and r²SCAN to hybrids and G₀W₀, it took 0.3 eV off the gap in the median, and up to 1.4. Here k is in the reciprocal axes of the conventional cell."]}, "run_times": {"this_calculation": ["BLYP single point, 2 runs (10 atoms): 10 s (60 k-points, spin-polarised) and 14 s (6×6×6 k-mesh) on 4 vCPUs (Intel Xeon).", "BLYP relaxation, 2 runs (10 atoms, 60 k-points): 8 s (2 steps) and 14 s (8 steps) on 4 vCPUs (Intel Xeon).", "BLYP single point with band energies (10 atoms, 5×5×5 k-mesh, bands at 239 k-points): 11 s on 16 vCPUs (AMD EPYC).", "BLYP single point with band energies, 2 runs (10 atoms, 5×5×5 k-mesh): 8 s (bands at 15 k-points) and 10 s (bands at 60 k-points) on 4 vCPUs (Intel Xeon).", "Together these used 7.2 vCPU-minutes."]}}